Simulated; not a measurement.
{"formula": "InTi3Se6", "space_group": "P-3m1", "property": "optical response and colour of a metal", "method": {"name": "r²SCAN+rVV10", "program": "dft", "known_error": "In our tests on 21 metals, its reflectance near 633 nm missed the measured one by 4 percentage points in the median, but by 19 to 28 in copper, TiN and AuAl₂, and in an earlier test by 38 in VN."}, "notes": ["The spectrum is that of independent particles, without local fields or spin–orbit coupling. The free electrons' damping isn't calculated, but taken as 0.1 eV. The transitions between bands are smeared by 0.1 eV, and their lifetimes, which would smooth peaks and dips, are left out.", "A reflectance is a flat surface's at normal incidence, and the colour is that of its mirror reflection in daylight. They and ε are means over polarisations. The film is free-standing and has that mean ε, and the sunlight is AM1.5G. The sphere is far smaller than the wavelength, and a value for a range is a mean over photon energy. The dip is the lowest clear local minimum from 390 to 750 nm, and its place is only rough.", "Local fields would change ε most for light polarised perpendicular to its layers.", "The lowest plasmon is taken as the first energy at which ε₁ rises through zero with an ε₂ under 2, or under 5 if that zero is sharp. The strongest peak of energy loss can lie far higher."], "caution": "The crystal's structure or ground state is in some doubt; see the notes after the results.", "structure": {"cell": {"a": 3.545, "c": 20.578}, "sites": [["In", "1a", 0, 0, 0], ["Ti", "1b", 0, 0, 0.5], ["Ti", "2c", 0, 0, 0.2065], ["Se", "2d", "1/3", "2/3", 0.1306], ["Se", "2d", "1/3", "2/3", 0.4261], ["Se", "2d", "1/3", "2/3", 0.7207]], "relaxed_in": "r²SCAN+rVV10", "starting_structure": "a calculated one, made by putting other elements into a structure from the Materials Project or the Crystallography Open Database and relaxing it with the learned potential PET-OMat"}, "values": {"unscreened_plasma_energy_of_free_electrons_eV": 2.51, "least_unscreened_plasma_energy_over_polarisations_eV": 0.62, "polarisation_of_plasmon_and_onset": "across c", "lowest_plasmon_eV": 7.0, "interband_onset_eV": null, "reflectance_percent": {"450 nm": 32, "550 nm": 36, "633 nm": 44, "650 nm": 43}, "permittivity_at_633_nm": {"ε1": 1.5, "ε2": 12}, "dip_in_reflectance": {"wavelength_nm": 500, "reflectance_percent": 29}, "interband_ε2": {"0.5 eV": 16, "0.75 eV": 21, "1 eV": 17, "1.25 eV": 14, "1.5 eV": 17, "2 eV": 11, "3 eV": 8.2, "5 eV": 9.2}, "colour_CIELAB": {"L*": 67, "a*": 8, "b*": 7, "C*": 11}, "sunlight_absorbed_by_an_opaque_piece_percent": 58, "daylight_through_a_10_nm_film_percent": 48, "width_of_hyperbolic_range_eV": 0.0, "absorption_of_a_small_sphere_in_water_um2_per_um3": {"400 to 700 nm": 15, "700 to 1350 nm": 6.2}, "mean_interband_ε2_from_800_to_2500_nm": 17}, "ground_state": {"method": "r²SCAN+rVV10", "program": "dft", "energy_above_hull_meV_per_atom": 41, "magnetic_order": "none"}, "notes_on_the_results": {"notes": ["The free electrons' plasma energy is 2.51 eV (3.0 across c and 0.6 along c). The plasmon is given for light polarised across c, where the crystal conducts best. That polarisation's ε₁ first rises through zero at 0.50 eV, but with an ε₂ of 23 that is too damped to count as a plasmon. The lowest zero that is sharp, or has little loss, is the plasmon at 7.00 eV. By axis, the lowest plasmons are: 7.00 eV (a zero at 0.50 eV is too damped) across c and none under 8 eV (a zero at 7.81 eV is too damped) along c.", "Up to 8 eV, the mean ε₂ of the transitions between bands has local peaks of 24 at 0.8 eV, 18 at 1.6 eV and 13 at 3.9 eV. For light polarised across c, the ε₂ of the transitions between bands is already over 1 at 0.3 eV, the lowest energy that is looked at, so no onset is given. A clear window, in which it stays under 1 just above the plasmon, is looked for only where the plasmon lies under 5 eV.", "At 633 nm, by axis, ε is −1.8 + 15i across c and 8.2 + 5.6i along c. Depending on the polarisation, it reflects 51% across c and 29% along c, a contrast of 22 points.", "Between 0.5 and 5 eV, a small sphere of it in water absorbs with its most prominent peak at 2.27 eV, where its cross-section for each volume is 20 μm² per μm³ and ε is 0.04 + 7.8i for the polarisation that absorbs most. By 5 eV that cross-section has risen further, to 62. The sphere's plasmon needs ε₁ near −3.5 and a small ε₂.", "From 7.00 eV to 7.81 eV, ε₁ is negative for one polarisation and positive for another, and that is the widest of several such stretches. But to count as hyperbolic it has to be larger in size than ε₂ in both, and no such range is 0.05 eV wide. Within that stretch it comes nearest at 7.48 eV, where ε is 0.55 + 1.9i across c and −0.72 + 2.6i along c.", "The remaining notes are on the crystal's structure and ground state.", "The crystal's relaxation moved far from the starting structure."]}, "run_times": {"this_property": ["r²SCAN+rVV10 single point with independent-particle optics (10 atoms, 288 k-points, 154 bands, k·p interpolation between the k-points): 70 s on 4 vCPUs (AMD EPYC 9R45)."]}}